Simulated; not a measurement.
{"formula": "Ga2UBr8", "space_group": "C2/m", "property": "magnetic ordering temperature, exchange couplings and magnons", "method": {"name": "r²SCAN+rVV10 fit to collinear orders' energies, with a classical Monte Carlo", "program": "The DFT code and UppASD 6.0.2", "known_error": "Our tests had too few crystals with such spins to give its error."}, "notes": ["These values belong to the calculated collinear order, which may well not be the real one, and another order would have others.", "The couplings are from the energies of collinear orders, with the relaxed crystal held. 10 runs were made, in cells of up to 22 atoms. The k-meshes have 18 points.", "The Curie–Weiss temperature is much rougher than an ordering temperature, and can have the wrong sign where couplings compete.", "With the same couplings, quantum spins S would have mean-field and Curie–Weiss temperatures (S + 1)/S times as large as these classical ones.", "The remaining notes are on the crystal's structure and ground state.", "A partly filled 5f shell has several states in r²SCAN, and a calculation can end in one that is up to 0.1 eV per atom above the lowest, with another gap and another ranking of the magnetic orders.", "The ground state's moments on uranium are the spins alone, without the orbital moments that spin–orbit coupling brings. The real moments on uranium, and their order, may be quite different, or they may vanish.", "r²SCAN puts the filled 5f levels of uranium too high and the empty ones too low, so the real gap may be much wider than r²SCAN's, as it was by 1.5 to 2 eV in our tests of three dioxides.", "With spin–orbit coupling a gap in r²SCAN+rVV10 is usually too narrow, so it needn't be nearer the real one than the gap without.", "r²SCAN+rVV10 can choose the wrong magnetic order, or give one to a crystal that really has none."], "caution": "Some of these results are doubtful; see the notes after them.", "values": {"curie_temperature_K": null}, "structure": {"cell": {"a": 12.72, "b": 8.252, "c": 9.121, "beta": 129.01}, "sites": [["Ga", "4i", 0.0899, 0, 0.6668], ["U", "2a", 0, 0, 0], ["Br", "4i", 0.2621, 0, 0.3014], ["Br", "4i", 0.3121, 0, 0.7864], ["Br", "8j", 0.0552, 0.2234, 0.8113]], "relaxed_in": "r²SCAN+rVV10", "starting_structure": "a calculated one from the Alexandria database"}, "ground_state": {"method": "r²SCAN+rVV10", "program": "dft", "energy_above_hull_meV_per_atom": 44, "magnetic_order": "ferromagnetic", "kind_of_order_is_decided_in_this_method": false}, "notes_on_the_results": {"notes": ["Those differ slightly, which adds to the error of any difference between the runs, and can by itself fail a check.", "The fit is too poor for any of the figures below to be given as a value. Such a misfit comes from couplings of more than two spins, from orbitals that are filled differently in different orders, or from longer couplings than could be fitted.", "They are fitted to E = −Σ J e·e over pairs of unit vectors, so a positive J favours parallel spins. There are 4 couplings, out to 9.1 Å, which take in those of longer bonds. Of the couplings, 2 are too small to tell from none, and taken as none. The fit misses the energies by 0.03 meV per spin, where those energies span 0.25 meV per spin. The spins are U 2.0 μB, by the orders' net moments. Spin–orbit coupling is left out, and the functional describes the f moments of U badly, so what follows may be far from the truth.", "The chief couplings in meV, each with the first atom's number of such neighbours: U–U −0.03 (4 at 7.58 Å), −0.02 (4 at 8.22 Å).", "All of one atom's couplings add up to: U −0.22 meV.", "Cooled in UppASD, the model ends in another collinear order, 0.22 meV per spin below this order. In that state the U–U pairs at 7.58 Å that are parallel in this order have a mean cosine of −1.00, and the U–U pairs at 8.22 Å that are parallel in this order have a mean cosine of −1.00.", "In a classical Monte Carlo (UppASD) the cooled state orders at 0.66 K, against 0.86 K in mean field. That state isn't the collinear order that was calculated. The Curie–Weiss temperature is −0.86 K for these classical spins.", "The remaining notes are on the crystal's structure and ground state.", "The crystal's relaxation moved far from the starting structure.", "The magnetic order is undecided, since the lowest states are too close to rank with confidence. The spins lie 7.6 Å or more apart and hardly couple, so they would be paramagnetic at all but the lowest temperatures."]}, "run_times": {"this_property": ["r²SCAN+rVV10 single point, 4 runs (22 atoms, 18 k-points, spin-polarised): 29 to 48 s each on 16 vCPUs (Intel Xeon), summing to 2.8 min.", "r²SCAN+rVV10 single point, 6 runs (22 atoms, 18 k-points, spin-polarised): 2.0 to 4.5 min each on 16 vCPUs (Intel Xeon), summing to 18 min.", "UppASD, classical Heisenberg Monte Carlo temperature scan with the model's ground state (1 spin and 4 couplings per cell, supercells of some thousands of spins): 17 s on 16 vCPUs (Intel Xeon).", "Together these used 5.7 vCPU-hours."]}}